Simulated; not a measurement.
{"formula": "Sc2Pt2In", "space_group": "P4/mbm", "property": "surface energy and work function", "of": {"face": "(1 1 0)", "termination": "half a plane of In, with Sc at 0.91 Å beneath it as cut"}, "method": {"name": "r²SCAN on a slab", "program": "dft", "known_error": "In our r²SCAN tests, work functions were 0.2 eV too low on average and up to 0.7 (37 faces of 16 crystals), and five elements' mean surface energies within 21% of measurement; compounds' are untested."}, "notes": ["The surface stress is rough: in our test on one face of a metal, it went from 0.8 to 1.9 N/m with the mesh and the thickness.", "The cut leaves half of one plane on each side, and a face that ends in a whole plane can have very different values.", "The cut breaks 22.4 Sc–In (3.28 Å), 11.2 Pt–In (2.95 Å) and 11.2 Sc–Pt (2.73 Å) bonds per nm², for the two new faces together.", "The slab is bare and stoichiometric. A learned potential (PET-OMat) chose its cut and starting positions, from which r²SCAN relaxed it. A reconstruction may have been missed, and no other thickness was tried.", "The values leave out spin–orbit coupling."], "values": {"surface_energy_J_per_m2": 1.49, "work_function_eV": 4.07, "tensile_surface_stress_averaged_over_directions_N_per_m": 1.2, "outer_atoms_move_out_from_slab_middle_A": {"In": -0.07}}, "structure": {"cell": {"a": 7.553, "c": 3.336}, "sites": [["Sc", "4g", 0.165, 0.665, 0], ["Pt", "4h", 0.3673, 0.8673, 0.5], ["In", "2b", 0, 0, 0.5]], "relaxed_in": "r²SCAN", "starting_structure": "a calculated one from the Alexandria database", "slab": {"atoms": 30, "thickness_A": 16.0, "surface_cell": {"a": 3.34, "b": 10.68, "gamma": 90.0}}}, "ground_state": {"method": "r²SCAN", "program": "dft", "energy_above_hull_meV_per_atom": 1, "magnetic_order": "none"}, "notes_on_the_results": {"notes": ["Another cut of this face gives 1.5 J/m², as the mean of its two sides."]}, "run_times": {"this_property": ["The learned potential PET-OMat, first guess at the structure, which DFT may not use (10 atoms): 10 s on 4 vCPUs (AMD EPYC).", "The learned potential PET-OMat, screening and relaxations of candidate slabs, 3 runs (at most 112 atoms): from 51 s (1 face) to 3.5 min (9 faces) on 16 vCPUs, summing to 5.3 min.", "r²SCAN relaxation in a fixed cell, 5 runs (cell with vacuum): from 81 s (20 atoms, 55 k-points, 5 steps) to 1.8 min (30 atoms, 44 k-points, 6 steps) on 16 vCPUs, summing to 7.4 min.", "r²SCAN single point, 9 runs: from 29 s (10 atoms, 1,224 k-points) to 2.9 min (20 atoms, 136 k-points, cell with vacuum) on 16 vCPUs (Intel Xeon), summing to 13 min.", "Together these used 6.9 vCPU-hours.", "These runs were for 5 cuts of its faces together."]}}